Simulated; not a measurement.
{"material": "amorphous Hf₀.₈Si₀.₂O₁.₄₅N₀.₃₆ on 4H-SiC", "family": "amorphous insulators on GaN and silicon carbide", "design": {"channel": "4H-SiC", "host": "Hf", "guest": "Si", "share": 0.2, "nitrogen": 0.2}, "what": "band alignment of amorphous Hf₀.₈Si₀.₂O₁.₄₅N₀.₃₆ on 4H-SiC(0001)", "method": "The line-up is the mean of 10 stacks in r²SCAN, and the insulator's edges are the median of 6 vibrating cells in dielectric-dependent PBE0. All were quenched with the learned potential PET-MAD. The channel's edges are HSE06's, with spin–orbit coupling. The code is our DFT code, but for the channel's lattice and spin–orbit shift and the permittivity, which are VASP's. The interfaces are abrupt, with no interlayer. A stack has a gap if r²SCAN gives it over 0.3 eV at its one k-point. The others are averaged in, and the barriers are unsound if they are the majority. The optical permittivity is from r²SCAN in VASP.", "check_against_measurements": {"summary": "Barriers for holes were compared with 18 photoemission values from three groups, mostly of simple oxides on GaN. A change of insulator within one group's values was 0.63 eV off, against 1.03 eV for predicting no change, but among the metal oxides alone it was hardly better than predicting no change. Barriers for electrons failed the same check (1.6 eV off, no better than no change), and oxynitrides, the interface's own dipole and the other properties are unchecked.", "properties": {"barrier for holes": {"bar": "missed, with an error in a change of 0.63 eV, where 0.5 was allowed and predicting no change gives 1.03", "least_change_taken_as_resolved": "0.65 eV"}}, "failed": {"barrier for electrons": "an error in a change of 1.63 eV, against a bar of 0.50 and 1.60 for predicting no change"}}, "known_limit": "Against 12 measured cases on GaN and SiC, ten of this method's conduction edges were within about 0.8 eV, as often high as low. MgO's was about 3 eV too low, and that of an oxide of Al and Ti 1.5 eV too high. So a change in the barrier for electrons between insulators was no better than predicting none.", "caveats": ["By our own rule, a cell is partly crystallised if its cations' strongest Bragg peak is over half a perfect crystal's. Glassy ones have 0.15 to 0.4 of it, and some lie between.", "The hybrid's gaps of these glasses can miss those of real films by about 2 eV either way. Silica's is 9.9 eV against a measured 8.9 (Afanas'ev and Stesmans, 2000), and MgO's barriers on GaN are 2.3 eV for holes and 0.1 for electrons, against a measured 1.2 and 2.8 (Supardan and colleagues, 2019)."], "against_photoemission": "This very pair wasn't compared. In the check's HfO₂ on 4H-SiC, the insulator's conduction edge over the channel's valence edge is 0.23 eV above one group's measured value, and the barrier for holes is 0.57 eV above one group's measured value. Nitrogen moves the valence edge, and this design may miss by another amount.", "percent_of_stacks_with_a_gap": 100.0, "channel_gap_ev": 3.137, "values": {"electron_barrier_ev": 0.734, "hole_barrier_ev": 1.418, "insulator_gap_ev": 5.29, "density_g_cm3": 7.67, "optical_permittivity": 4.077}, "standard_errors_of_sampling": {"electron_barrier_ev": 0.096, "hole_barrier_ev": 0.074, "insulator_gap_ev": 0.061, "density_g_cm3": 0.129, "optical_permittivity": 0.069}, "partly_crystallised_but_counted_with_the_rest": {"stacks": "0 of 10", "cells_of_the_glass": "0 of 6"}, "definitions": "The barrier for holes is the channel's valence edge less the insulator's, and that for electrons is the insulator's conduction edge less the channel's. By our own rule, the glass's valence edge passes over one filled level for every 20 anions, which in oxides usually puts it 0.2 to 0.7 eV under the highest, and with nitrogen can put it further. Its conduction edge passes over up to as many empty levels that are spread over fewer than ten atoms.", "run_times": ["r²SCAN and HSE06 on the channel's crystal in our DFT code (8 atoms): 8 s on 16 vCPUs (Intel Xeon).", "melt, quench and vibrations of the glass with PET-MAD, 6 runs (99 atoms): 924 to 2,653 s each on 4 vCPUs (AMD EPYC, Intel Xeon).", "r²SCAN relaxation of the glass in our DFT code, 6 runs (99 atoms): 152 to 981 s each on 16 vCPUs (AMD EPYC, Intel Xeon).", "levels of the glass in our DFT code, once with HSE06 and twice with dielectric-dependent PBE0, 6 runs (99 atoms): 371 to 793 s each on 16 vCPUs (AMD EPYC, Intel Xeon).", "melt and quench of the insulator on the channel with PET-MAD, 10 runs (278 atoms): 1,328 to 3,536 s each on 16 vCPUs (AMD EPYC).", "r²SCAN relaxation of the stack in our DFT code, 10 runs (374 atoms): 224 to 483 s each on 16 vCPUs (AMD EPYC, Intel Xeon)."]}